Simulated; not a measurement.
{"formula": "Tl2CdBr3F", "space_group": "Immm", "property": "band gap", "method": {"name": "HSE06, without phonons or spin–orbit coupling, but for the values that name the coupling", "program": "dft", "known_error": "In our tests on ten halides of Tl or Pb, HSE06 without spin–orbit coupling missed the measured gap by 0.3 eV on average, either way."}, "notes": ["HSE06's band edges were sought on its k-mesh, at points where the ground state's bands lie at or near their edges, and where its own levels pointed to a narrower gap. So a place that symmetry doesn't fix is usually taken from those bands, and is only rough.", "The change that spin–orbit coupling makes to the gap is from HSE06 made self-consistent with it.", "In our tests on five halides of Tl or Pb, HSE06's gap with the coupling was 0.4 to 1.0 eV narrower than the measured one.", "Coordinates of k are in the reciprocal axes of the conventional cell."], "values": {"band_gap_eV": 3.27, "gap_type": "indirect", "valence_top_at": "zone-boundary point k = (0, 0.5, 0.5)", "conduction_bottom_at": "zone-boundary point k = (0.5, 0, 0.5)", "least_direct_gap_eV": 3.55, "least_direct_gap_at": "near k = (0.5, 0, 0)", "band_gap_with_spin_orbit_eV": 2.99, "least_direct_gap_with_spin_orbit_eV": 3.28}, "structure": {"cell": {"a": 4.315, "b": 5.425, "c": 17.179}, "sites": [["Tl", "4i", 0, 0, 0.3524], ["Cd", "2a", 0, 0, 0], ["Br", "2d", 0.5, 0, 0.5], ["Br", "4i", 0, 0, 0.1628], ["F", "2b", 0, 0.5, 0.5]], "relaxed_in": "r²SCAN+rVV10", "starting_structure": "a calculated one from the Alexandria database"}, "ground_state": {"method": "r²SCAN+rVV10", "program": "dft", "energy_above_hull_meV_per_atom": 50, "band_gap_eV": 2.85, "band_gap_with_spin_orbit_eV": 2.55, "magnetic_order": "none"}, "run_times": {"this_property": ["HSE06 single point with band energies, 2 runs (7 atoms, bands at 3 k-points): 10 s (15 k-points) and 18 s (64 k-points) on 16 vCPUs (Intel Xeon).", "HSE06+SOC single point with band energies (7 atoms, 15 k-points, bands at 3 k-points): 20 s on 16 vCPUs (AMD EPYC).", "Together these used 13 vCPU-minutes."]}}